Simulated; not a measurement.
{"series": "Loss of an alkene from NHtBu in M(NHtBu)(NMe2)3, in the gas", "what_changes": "the central atom, M", "about": "These values are gathered from the members' own records, and the series may have further members that aren't given here. A pair of members is compared in the methods that have both. The methods disagree on it if two put it in opposite orders, each by more than any stated margin, and it's otherwise too close to tell if one is within that margin. Signs are counted likewise. A percentage is null where the mean size is within the margin. Agreement between methods doesn't show that they're right.", "quantities": [{"quantity": "the reaction's enthalpy at 298 K, in kJ/mol", "methods_and_checks": ["Single points, in Gaussian bases, on PBE0-D3(BJ) structures, with shared vibrational and spin–orbit terms. CCSD(T) is in a triple-zeta basis, with MP2's correction to quadruple zeta. A member may never have been made. The check that follows covers only the members that are marked as within it. On 16 measured enthalpies of reductive elimination (of H2, CH4, SiH4 or a halogen, mostly from groups 13 and 14), ωB97M-V is off by a mean of 11 kJ/mol (3.7%), and passes the marks that were set beforehand."], "members": [{"member": "Ti(NHtBu)(NMe2)3", "ωB97M-V": 69.4, "PBE0-D3(BJ)": 76.4, "r²SCAN-D4": 69.2, "ωB97M(2)": 74.7, "CCSD(T)": 73.9}, {"member": "Zr(NHtBu)(NMe2)3", "ωB97M-V": 69.9, "PBE0-D3(BJ)": 76.6, "r²SCAN-D4": 69.1, "ωB97M(2)": 73.9, "CCSD(T)": 72.4}, {"member": "Hf(NHtBu)(NMe2)3", "ωB97M-V": 69.7, "PBE0-D3(BJ)": 75.3, "r²SCAN-D4": 67.7, "ωB97M(2)": 74.5, "CCSD(T)": 71.1}, {"member": "Si(NHtBu)(NMe2)3", "ωB97M-V": 64.1, "PBE0-D3(BJ)": 67.7, "r²SCAN-D4": 59.9, "ωB97M(2)": 64.7, "CCSD(T)": 61.8}], "agreement": {"margin": 4.0, "all methods": {"on_each_member's_sign": {"agree": 4, "disagree": 0}, "on_each_pair's_order": {"agree": 3, "disagree": 0, "too_close_to_tell": 3}}, "PBE0-D3(BJ) against ωB97M-V": {"on_each_member's_sign": {"agree": 4, "disagree": 0}, "on_each_pair's_order": {"agree": 3, "disagree": 0, "too_close_to_tell": 3}, "mean_difference": 5.72, "mean_absolute_difference_as_percent_of_the_mean_size": 8.4, "mean_absolute_difference_in_changes_between_members_as_percent_of_their_mean_size": null}, "r²SCAN-D4 against ωB97M-V": {"on_each_member's_sign": {"agree": 4, "disagree": 0}, "on_each_pair's_order": {"agree": 3, "disagree": 0, "too_close_to_tell": 3}, "mean_difference": -1.8, "mean_absolute_difference_as_percent_of_the_mean_size": 2.6, "mean_absolute_difference_in_changes_between_members_as_percent_of_their_mean_size": null}, "ωB97M(2) against ωB97M-V": {"on_each_member's_sign": {"agree": 4, "disagree": 0}, "on_each_pair's_order": {"agree": 3, "disagree": 0, "too_close_to_tell": 3}, "mean_difference": 3.68, "mean_absolute_difference_as_percent_of_the_mean_size": 5.4, "mean_absolute_difference_in_changes_between_members_as_percent_of_their_mean_size": null}, "CCSD(T) against ωB97M-V": {"on_each_member's_sign": {"agree": 4, "disagree": 0}, "on_each_pair's_order": {"agree": 3, "disagree": 0, "too_close_to_tell": 3}, "mean_difference": 1.52, "mean_absolute_difference_as_percent_of_the_mean_size": 3.9, "mean_absolute_difference_in_changes_between_members_as_percent_of_their_mean_size": null}}}, {"quantity": "the saddle point's enthalpy over the separate reactants at 298 K, in kJ/mol", "methods_and_checks": ["Single points, in Gaussian bases, on PBE0-D3(BJ) structures, with shared vibrational and spin–orbit terms. CCSD(T) is in a triple-zeta basis, with MP2's correction to quadruple zeta. A member may never have been made. The check that follows covers only the members that are marked as within it. A check on 9 measured activation energies (of β-hydride elimination from alkyls of B, Al and Ga, and of the decay of SiH4, Si2H6 and GeH4) missed its marks, as only 5 gave a saddle in PBE0. With ωB97M-V added for such saddles, 9 of the same cases give one, and ωB97M-V is off by a mean of 10 kJ/mol (6.3%), and most on Si2H6, whose saddle lies under its products. Its changes between like molecules are 83% off, and too few are clear for a verdict."], "members": [{"member": "Ti(NHtBu)(NMe2)3", "ωB97M-V": 286.0, "PBE0-D3(BJ)": 275.1, "r²SCAN-D4": 268.2, "ωB97M(2)": 285.3, "CCSD(T)": 284.9}, {"member": "Zr(NHtBu)(NMe2)3", "ωB97M-V": 280.2, "PBE0-D3(BJ)": 272.3, "r²SCAN-D4": 269.0, "ωB97M(2)": 282.5, "CCSD(T)": 280.5}, {"member": "Hf(NHtBu)(NMe2)3", "ωB97M-V": 290.1, "PBE0-D3(BJ)": 280.1, "r²SCAN-D4": 277.9, "ωB97M(2)": 292.7, "CCSD(T)": 292.2}, {"member": "Si(NHtBu)(NMe2)3", "ωB97M-V": 292.8, "PBE0-D3(BJ)": 285.9, "r²SCAN-D4": 280.9, "ωB97M(2)": 295.6, "CCSD(T)": 295.2}], "agreement": {"margin": 4.0, "all methods": {"on_each_member's_sign": {"agree": 4, "disagree": 0}, "on_each_pair's_order": {"agree": 4, "disagree": 0, "too_close_to_tell": 2}}, "PBE0-D3(BJ) against ωB97M-V": {"on_each_member's_sign": {"agree": 4, "disagree": 0}, "on_each_pair's_order": {"agree": 4, "disagree": 0, "too_close_to_tell": 2}, "mean_difference": -8.92, "mean_absolute_difference_as_percent_of_the_mean_size": 3.1, "mean_absolute_difference_in_changes_between_members_as_percent_of_their_mean_size": 33.7}, "r²SCAN-D4 against ωB97M-V": {"on_each_member's_sign": {"agree": 4, "disagree": 0}, "on_each_pair's_order": {"agree": 4, "disagree": 0, "too_close_to_tell": 2}, "mean_difference": -13.3, "mean_absolute_difference_as_percent_of_the_mean_size": 4.6, "mean_absolute_difference_in_changes_between_members_as_percent_of_their_mean_size": 48.0}, "ωB97M(2) against ωB97M-V": {"on_each_member's_sign": {"agree": 4, "disagree": 0}, "on_each_pair's_order": {"agree": 4, "disagree": 0, "too_close_to_tell": 2}, "mean_difference": 1.75, "mean_absolute_difference_as_percent_of_the_mean_size": 0.7, "mean_absolute_difference_in_changes_between_members_as_percent_of_their_mean_size": 25.8}, "CCSD(T) against ωB97M-V": {"on_each_member's_sign": {"agree": 4, "disagree": 0}, "on_each_pair's_order": {"agree": 5, "disagree": 0, "too_close_to_tell": 1}, "mean_difference": 0.925, "mean_absolute_difference_as_percent_of_the_mean_size": 0.5, "mean_absolute_difference_in_changes_between_members_as_percent_of_their_mean_size": 29.4}}}]}